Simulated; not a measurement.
{"formula": "CuMg2GaSe4", "space_group": "I-42m", "property": "Seebeck coefficient against doping and temperature", "of": {"carriers": "holes"}, "method": {"name": "Boltzmann equation at a constant relaxation time, on HSE06's bands with spin–orbit coupling, as our own script fitted them to its levels and r²SCAN's", "program": "The DFT code and BoltzTraP2 26.3.1", "known_error": "In our only tests with gaps over 1 eV in r²SCAN, on three oxides and TiCoSb, whose gaps reach 2.2 eV, it fell short of all 14 measured coefficients, typically by a third."}, "notes": ["BoltzTraP2 interpolated the bands from 92 k-points that symmetry leaves distinct, and misses further points near the edges by about 3 meV.", "Each mass is that of one parabolic band with as many holes and the same conductivity or Seebeck coefficient.", "The values without an axis are for grains of all orientations side by side.", "While one sign of carrier conducts, the coefficient depends on how the relaxation time changes with energy, and not on its length. The second set of values has scattering in proportion to the density of states, which in doped crystals missed measurements by more, nearly always falling short, and sometimes had the wrong sign.", "Doping only moves the Fermi level in the static crystal's bands, which is crude at 10²¹ per cm³. Phonon drag and polarons are left out, and whether the crystal can be so doped or so heated isn't calculated.", "The remaining notes are on the crystal's structure and ground state.", "r²SCAN puts Cu's and Ag's filled d levels too high, so such a compound's gap is typically 0.6 to 1.1 eV too narrow, and can close."], "values": {"net_doping_per_cm3": [1e+18, 1e+19, 1e+20, 1e+21], "seebeck_coefficient_microvolt_per_K": {"300 K": [539, 346, 181, 76], "600 K": [680, 483, 293, 139], "900 K": [754, 556, 361, 183]}, "seebeck_coefficient_with_scattering_by_density_of_states_microvolt_per_K": {"300 K": [428, 237, 90, 20], "600 K": [563, 366, 183, 52], "900 K": [643, 445, 253, 91]}, "seebeck_coefficient_by_axis_microvolt_per_K": {"a": {"300 K": [553, 358, 185, 77], "600 K": [685, 488, 297, 143], "900 K": [761, 563, 367, 191]}, "c": {"300 K": [515, 324, 172, 74], "600 K": [669, 472, 285, 130], "900 K": [739, 541, 345, 165]}}, "conductivity_over_relaxation_time_1e18_per_ohm_m_s": {"300 K": [0.025, 0.25, 2.3, 19], "600 K": [0.02, 0.2, 2.0, 17], "900 K": [0.016, 0.16, 1.6, 14]}, "conductivity_over_relaxation_time_by_axis_1e18_per_ohm_m_s": {"a": {"300 K": [0.024, 0.24, 2.3, 19], "600 K": [0.021, 0.21, 2.0, 17], "900 K": [0.017, 0.17, 1.7, 15]}, "c": {"300 K": [0.028, 0.27, 2.2, 18], "600 K": [0.02, 0.2, 1.9, 15], "900 K": [0.015, 0.15, 1.5, 12]}}, "fermi_level_below_the_valence_band_top_eV": {"300 K": [-0.09, -0.03, 0.05, 0.18], "600 K": [-0.26, -0.14, -0.01, 0.15], "900 K": [-0.46, -0.28, -0.1, 0.11]}, "conductivity_mass_in_electron_masses": {"300 K": [1.1, 1.1, 1.2, 1.5], "600 K": [1.4, 1.4, 1.4, 1.7], "900 K": [1.7, 1.7, 1.7, 2.0]}, "seebeck_mass_in_electron_masses": {"300 K": [1.4, 1.5, 1.8, 2.6], "600 K": [2.1, 2.1, 2.2, 2.7], "900 K": [2.5, 2.5, 2.5, 2.8]}, "highest_power_factor_over_relaxation_time_1e10_W_per_m_K2_s": {"300 K": 11, "600 K": 33, "900 K": 48}, "doping_at_that_power_factor_per_cm3": {"300 K": 1e+21, "600 K": 1e+21, "900 K": 1e+21}, "seebeck_coefficient_at_that_power_factor_microvolt_per_K": {"300 K": 76, "600 K": 139, "900 K": 183}, "with_a_coefficient_of_at_least_100_microvolt_per_K": {"highest_power_factor_over_relaxation_time_1e10_W_per_m_K2_s": {"300 K": 10}, "doping_at_that_power_factor_per_cm3": {"300 K": 5e+20}, "seebeck_coefficient_at_that_power_factor_microvolt_per_K": {"300 K": 100}}, "gap_of_these_bands_eV": 2.17}, "structure": {"cell": {"a": 5.779, "c": 11.509}, "sites": [["Cu", "2a", 0, 0, 0], ["Mg", "4d", 0, 0.5, 0.25], ["Ga", "2b", 0, 0, 0.5], ["Se", "8i", 0.2481, 0.2481, 0.3837]], "relaxed_in": "r²SCAN", "starting_structure": "a calculated one, made by putting other elements into a structure from the Materials Project or the Crystallography Open Database and relaxing it with the learned potential PET-OMat"}, "ground_state": {"method": "r²SCAN", "program": "dft", "energy_above_hull_meV_per_atom": 30, "magnetic_order": "none"}, "notes_on_the_results": {"notes": ["The bands are r²SCAN's, corrected by a fit to HSE06's own levels at 41 k-points. Near the edges the fit misses a point that is left out of it by about 8 meV, on average.", "The bands have a gap of 2.17 eV, against a gap of 1.41 eV in r²SCAN with spin–orbit coupling.", "Within 0.3 eV of their top, the valence bands have maxima at Γ (one valley), at Γ (one valley, 0.06 eV lower) and at Γ (one valley, 0.27 eV lower).", "The highest power factor is sought among the dopings of 10¹⁷ to 10²¹ per cm³ that give the coefficient the carriers' own sign, and leave the Fermi level within 0.5 eV of the gap. At 300, 600 and 900 K it is still rising at one of those limits. At 300 K its coefficient is under 100 μV/K in size, so the carriers' own conduction of heat would leave a poor thermoelectric."]}, "run_times": {"this_property": ["r²SCAN+SOC single point with band energies, 3 runs (8 atoms, 75 k-points): from 9 s (bands at 19 k-points) to 21 s (bands at 27 k-points) on 16 vCPUs (AMD EPYC), summing to 49 s.", "r²SCAN+SOC single point with band energies, 4 runs (8 atoms, 75 k-points): from 13 s (bands at 3 k-points) to 40 s (bands at 4 k-points) on 4 vCPUs (Intel Xeon), summing to 1.9 min.", "Gaussian-process model of a hybrid's correction to the bands, 3 runs: 2 s each on 4 vCPUs (AMD EPYC), summing to 6 s.", "HSE06+SOC single point with band energies, 2 runs (8 atoms, 16 k-points, light settings): 2.8 min (bands at 16 k-points) and 3.8 min (bands at 20 k-points) on 16 vCPUs (AMD EPYC).", "BoltzTraP2, band interpolation and Boltzmann transport (8 atoms, 12 bands, 92 irreducible k-points): 17 s on 4 vCPUs (AMD EPYC).", "BoltzTraP2, band interpolation and search for valleys (8 atoms, 12 bands, 92 irreducible k-points): 16 s on 4 vCPUs (AMD EPYC).", "Together these used 2.1 vCPU-hours."]}}